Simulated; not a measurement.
{"formula": "Y2AcS4", "space_group": "Cmcm", "property": "Bader charges", "method": {"name": "r²SCAN, with Bader's analysis of the density", "program": "our DFT code", "known_error": "In our tests on over 100 crystals, our DFT code's and VASP's mean charges of an element differed by 0.01 e in the median, and by about 0.3 e at most, in perchlorates, where our DFT code's match a calculation with all the electrons."}, "notes": ["Sites are numbered by element in the order of the structure's list, and are given only where an element's atoms differ by 0.05 e or more.", "A Bader charge is not an oxidation state: in a salt it's usually smaller, and in an alloy it also counts how the atoms share the space.", "Our own script averages the atoms' charges, and gives any maximum of the density on a bond between two like atoms of a non-metal or metalloid to those atoms.", "Electrons between the atoms, as in an electride, count as an atom's unless the density has a maximum there.", "The values leave out spin–orbit coupling."], "values": {"mean_charges_e": {"Y": 1.92, "Ac": 2.01, "S": -1.46}, "charges_of_unlike_sites_e": {"S1": -1.53, "S2": -1.4, "S3": -1.46}, "mean_basin_volumes_Å3": {"Y": 14.9, "Ac": 24.6, "S": 29.8}}, "structure": {"cell": {"a": 3.996, "b": 13.015, "c": 13.358}, "sites": [["Y", "8f", 0, 0.3705, 0.0639], ["Ac", "4c", 0, 0.1194, 0.25], ["S", "4a", 0, 0, 0], ["S", "4c", 0, 0.4507, 0.25], ["S", "8f", 0, 0.2697, 0.6164]], "relaxed_in": "r²SCAN", "starting_structure": "a calculated one from the Alexandria database"}, "ground_state": {"method": "r²SCAN", "program": "our DFT code", "energy_above_hull_meV_per_atom": 2, "magnetic_order": "none"}, "run_times": {"this_property": ["Our DFT code, r²SCAN single point with Bader charges (14 atoms, 324 k-points): 18 s on 16 vCPUs (Intel Xeon)."]}}